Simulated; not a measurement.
{"molecule": "Hf(iPr)(NMe2)3", "what": "The cross section and rate for the ionisation of tris(dimethylamido)(isopropyl)hafnium by electrons, with its polarisability, in the gas", "formula": "C9H25HfN3", "ligands": {"iPr": "isopropyl", "NMe2": "dimethylamido"}, "about": "Each species is calculated as one molecule in vacuum, in its lowest form found. Molecules are chosen to fill series, and some have never been made.", "series": ["The ions of Hf(NMe2)3X, in the gas", "The ions of Hf(iPr)X3, in the gas"], "method": {"structure": "The lowest form found of the neutral, a singlet, from starts that the learned potential OrbMol-v2 proposed. It was relaxed in ωB97X-D3(BJ), in PySCF.", "cross_section": "The binary-encounter-Bethe (BEB) model of Kim and Rudd (Phys. Rev. A 50, 3954), a formula with no fitted constant, on the binding and kinetic energies of Hartree–Fock orbitals from PySCF 2.15.1. Those are in def2-TZVP. The level with the largest share (96%) of the orbital that ωB97X-D3(BJ)'s ion lacks is moved to ωB97M-V's vertical ionisation energy, as is any that lies above that, and the others keep Hartree–Fock's energies, which are often too deep. The rates depend strongly on those levels, so they're rougher than the peak. It's the total over all the ions that a collision gives, but leaves out excitation followed by autoionisation. Orbitals of like energies are listed together. Atoms beyond Ne have that basis uncontracted, and SBKJC core potentials, after Huo and Kim (Chem. Phys. Lett. 319, 576). Ionisation from those cores is left out.", "on_G₀W₀'s_levels": "The same sum, on ωB97X-D3(BJ)'s orbitals in that basis, with their binding energies from PySCF's G₀W₀ (density-fitted, by analytic continuation), and with no level moved. Each estimates a band of the photoelectron spectrum, without spin–orbit coupling, though beyond about 20 eV a real band often breaks up into satellites. Levels that DFT puts deeper than 40 eV only keep DFT's energies, and are marked so. A level's make-up is Löwdin's, in the free atoms' orbitals.", "dipole_and_polarisability": "ωB97M-V without its VV10 term, in PySCF, with all electrons in x2c-TZVPPall and diffuse functions. The polarisability is the electronic part alone, from the dipole in small static fields."}, "checks_against_measurements": ["On 1 measured peak cross section of a transition metal's compound, BEB on Hartree–Fock's levels is off by 0.30 Å² (2.0%), but that is too few to judge. BEB on G₀W₀'s levels is off by 9.7%.", "The rates, and the cross sections away from the peak, aren't checked.", "On 23 measured first photoelectron bands of transition metals' compounds (mostly closed shells), G₀W₀ is off by a mean of 0.25 eV (2.6%) and at most 0.7 eV, which passes the limit of 5% that was set beforehand. Their deeper levels aren't checked.", "On 16 measured polarisabilities (of hydrides, halides, three metallocenes and OsO4), ωB97M-V is off by a mean of 0.31 Å³ (3.6%), which passes the limit of 6% that was set beforehand, as do its trends. It had no case like this one, so this counts as unchecked."], "vertical_ionisation_energy_eV": {"ωB97M-V": 7.73, "PBE0-D3(BJ)": 7.2, "r²SCAN-D4": 6.85, "B2GP-PLYP-D3(BJ)": 7.57}, "Hartree–Fock_orbitals_[binding_eV,kinetic_eV,electrons]": [[8.9, 35.6, 2, "moved to the ionisation energy"], [9.4, 38.3, 6], [12.1, 35.4, 2], [12.4, 38.0, 8], [13.8, 32.6, 6], [14.1, 29.8, 2], [14.6, 27.5, 8], [15.4, 24.7, 2], [15.9, 24.9, 2], [16.2, 33.5, 6], [16.8, 27.3, 10], [17.5, 27.2, 2], [20.5, 33.3, 2], [22.3, 39.7, 6], [24.7, 34.6, 2], [25.8, 36.6, 6], [27.7, 34.3, 2], [31.8, 47.0, 6], [44.0, 42.8, 6], [80.5, 33.1, 2], [305.6, 436.0, 18], [422.3, 601.9, 6]], "BEB_cross_section_Å²": {"8 eV": 0.0585, "10 eV": 0.774, "12 eV": 2.05, "15 eV": 5.04, "20 eV": 12.5, "30 eV": 23.9, "50 eV": 33.5, "70 eV": 35.7, "100 eV": 34.8, "200 eV": 27.7, "500 eV": 16.3, "1000 eV": 9.86}, "its_peak": {"eV": 75, "Å²": 35.7}, "BEB_rate_coefficient_for_Maxwellian_electrons_m³_per_s": {"kT = 2 eV": {"value": 1.2e-15, "with_the_methods'_highest_and_lowest_ionisation_energies": [1.2e-15, 1.6e-15]}, "kT = 3 eV": {"value": 7.9e-15, "with_the_methods'_highest_and_lowest_ionisation_energies": [7.9e-15, 9.4e-15]}, "kT = 5 eV": {"value": 4.8e-14, "with_the_methods'_highest_and_lowest_ionisation_energies": [4.8e-14, 5.2e-14]}, "kT = 10 eV": {"value": 2.4e-13, "with_the_methods'_highest_and_lowest_ionisation_energies": [2.4e-13, 2.5e-13]}}, "on_G₀W₀'s_levels": {"G₀W₀_levels_[binding_eV,kinetic_eV,electrons,make-up]": [[7.9, 37.1, 2, "41% C 2p, 32% N 2p"], [8.4, 39.0, 6, "55% N 2p"], [11.0, 38.4, 2, "37% C 2p, 28% H 1s"], [11.0, 43.2, 2, "41% N 2p, 25% C 2p"], [11.3, 40.4, 2, "40% N 2p, 26% C 2p"], [11.4, 35.5, 4, "52% C 2p, 26% H 1s"], [12.9, 32.7, 6, "54% C 2p, 35% H 1s"], [13.3, 30.0, 4, "60% C 2p, 32% H 1s"], [13.7, 27.9, 6, "59% C 2p, 37% H 1s"], [14.2, 25.1, 2, "64% C 2p, 29% H 1s"], [14.6, 25.5, 2, "66% C 2p, 27% H 1s"], [15.0, 34.1, 6, "49% C 2p, 27% N 2p"], [15.4, 27.8, 10, "51% C 2p, 25% H 1s"], [16.0, 27.2, 2, "47% C 2p, 22% H 1s"], [18.1, 34.0, 2, "32% C 2s, 32% C 2p"], [19.8, 40.8, 6, "32% H 1s, 23% C 2p"], [21.6, 35.5, 2, "48% C 2s, 35% H 1s"], [22.7, 37.8, 6, "47% C 2s, 31% H 1s"], [23.7, 35.0, 2, "63% C 2s, 25% H 1s"], [27.0, 47.6, 6, "41% N 2s, 27% C 2s"], [39.1, 42.8, 6, "96% Hf 5p"], [71.9, 33.5, 2, "96% Hf 5s", "DFT's"], [279.6, 435.5, 18, "99% C 1s", "DFT's"], [391.3, 601.4, 6, "100% N 1s", "DFT's"]], "BEB_cross_section_Å²": {"8 eV": 0.0297, "10 eV": 1.36, "12 eV": 3.17, "15 eV": 7.34, "20 eV": 16.5, "30 eV": 29.4, "50 eV": 39.4, "70 eV": 41.3, "100 eV": 39.9, "200 eV": 31.3, "500 eV": 18.2, "1000 eV": 11.0}, "its_peak": {"eV": 71, "Å²": 41.3}, "BEB_rate_coefficient_for_Maxwellian_electrons_m³_per_s": {"kT = 2 eV": 1.8e-15, "kT = 3 eV": 1.1e-14, "kT = 5 eV": 6.4e-14, "kT = 10 eV": 3e-13}, "agreement": "Its first level, at 7.85 eV, is 2% above ωB97M-V's vertical ionisation energy. Its peak is 16% above that on Hartree–Fock's levels, and its rate at kT = 3 eV is 43% above theirs."}, "in_ωB97M-V": {"dipole_moment_D": 1.51, "mean_polarisability_Å³": 27.7}, "atoms_in_ωB97X-D3(BJ)_Å": "Hf 0.000 0.000 0.000; C 0.126 -2.493 -2.010; C 1.014 -1.761 -0.995; C 2.349 -1.347 -1.632; H 0.651 -3.339 -2.496; H -0.199 -1.818 -2.824; H -0.784 -2.905 -1.545; H 1.241 -2.470 -0.172; H 3.013 -0.835 -0.914; H 2.911 -2.213 -2.033; H 2.193 -0.658 -2.481; C 1.533 -0.484 2.426; N 1.283 0.579 1.470; C 2.040 1.780 1.736; H 1.264 -0.191 3.461; H 2.592 -0.806 2.429; H 0.929 -1.380 2.180; H 3.132 1.596 1.705; H 1.807 2.554 0.987; H 1.806 2.202 2.733; C -2.244 -0.876 2.104; N -1.762 -0.689 0.754; C -2.732 -1.064 -0.257; H -1.477 -0.569 2.832; H -2.501 -1.935 2.308; H -3.152 -0.273 2.304; H -2.319 -0.908 -1.272; H -3.661 -0.463 -0.190; H -3.016 -2.132 -0.191; C 0.972 2.014 -1.905; N -0.269 1.439 -1.420; C -1.441 2.013 -2.041; H 1.117 1.846 -2.990; H 1.025 3.106 -1.722; H 1.841 1.559 -1.393; H -1.449 1.850 -3.138; H -2.357 1.564 -1.628; H -1.501 3.107 -1.872", "run_times": ["ωB97X-D3(BJ) relaxations of a neutral species, with its vibrations, and its single points in four functionals and with spin–orbit coupling, and its ions at that structure, its Hartree–Fock orbitals and its dipole in small fields, in PySCF (38 atoms): 4,254 s on 16 vCPUs (Intel Xeon).", "ωB97X-D3(BJ) single points of a neutral and its cation, with the neutral's Hartree–Fock orbitals and G0W0 levels, in PySCF (38 atoms): 535 s on 32 vCPUs (Intel Xeon)."]}